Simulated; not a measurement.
{"formula": "K3Gd(BH4)6", "space_group": "P2_1/c", "property": "lattice thermal conductivity", "of": {"temperature_K": 600}, "method": {"name": "the phonons' Boltzmann equation with three-phonon, four-phonon and isotope scattering but none by spins, and wave-like tunnelling between branches, on forces from r²SCAN", "program": "The DFT code, phono3py 4.13 and FourPhonon 1.3, with our own scripts for the force constants", "known_error": "In our tests near 300 K, some in PBEsol, crystals that were too anharmonic for this method or had imaginary modes came out at 0.3 to 4 times the measured value."}, "notes": ["The crystal is taken as perfectly ordered, and any mixing of its elements on one kind of site, as in a solid solution, would usually lower the conductivity, and greatly if their masses differ widely.", "The forces are those of the ferromagnetic state that was calculated, at 0 K. Heat that the spins carry is left out, and so is their scattering of phonons. That scattering would lower the lattice's part, above all where the spins are disordered. In our test at 300 K, MnF₂, MnO and MnTe, and NiO and Fe₂O₃ with a U, came out at 0.7 to 1.4 times their measured conductivities, but Cr₂O₃ at 3.4 times.", "An element's sites are numbered in the order in which the structure lists them.", "Wavevectors q are in the reciprocal axes of the conventional cell.", "The remaining notes are on the crystal's structure and ground state.", "The gap in r²SCAN is typically 20 to 30% too narrow, by our tests.", "r²SCAN can choose the wrong magnetic order, or give one to a crystal that really has none."], "caution": "Some of these results are doubtful; see the notes after them.", "structure": {"cell": {"a": 7.705, "b": 8.181, "c": 13.704, "beta": 123.99}, "sites": [["K", "2a", 0, 0, 0], ["K", "4e", 0.2493, -0.0754, 0.7627], ["Gd", "2d", 0.5, 0, 0.5], ["B", "4e", 0.1361, 0.6729, 0.9332], ["B", "4e", 0.2722, 0.2065, 0.9395], ["B", "4e", 0.4015, 0.5277, 0.7693], ["H", "4e", 0.0023, 0.7349, 0.8405], ["H", "4e", 0.0835, 0.2828, 0.3871], ["H", "4e", 0.1454, 0.5256, 0.9179], ["H", "4e", 0.2846, 0.5712, 0.7993], ["H", "4e", 0.1019, 0.688, 0.0089], ["H", "4e", 0.3065, 0.7361, 0.9672], ["H", "4e", 0.3309, 0.0654, 0.9596], ["H", "4e", 0.3536, 0.2236, 0.535], ["H", "4e", 0.328, 0.2294, 0.3801], ["H", "4e", 0.4324, 0.6416, 0.7241], ["H", "4e", 0.3267, 0.0902, 0.2056], ["H", "4e", 0.5706, 0.4852, 0.8573]], "relaxed_in": "r²SCAN", "starting_structure": "a calculated one from the Materials Project"}, "values": {"conductivity_W_per_m_K": null}, "ground_state": {"method": "r²SCAN", "program": "dft", "energy_above_hull_meV_per_atom": 5, "magnetic_order": "ferromagnetic", "kind_of_order_is_decided_in_this_method": false}, "notes_on_the_results": {"notes": ["The conductivity isn't settled, since at 600 K the calculated widths of its phonons are on average 80.3% of their frequencies, counting none as over 100%, and we trust this perturbation theory only up to 8%. Without four-phonon scattering, whose calculated rates are unsure once they are so high, the mean width would be 19.6%. The fitted force constants give no imaginary phonon.", "The solution itself came to 2.98 W/(m K), as a mean over directions. That and the figures below may be far off, and count as no values. In our tests, crystals that were too anharmonic mostly came out at 0.4 to 0.9 times their measured conductivities, but CuI at 4 times. The force constants were fitted to the forces in 70 randomly displaced supercells, with Born charges found by perturbation theory with PBEsol, on the crystal as relaxed in that.", "By direction, the solution came to 2.95 W/(m K) along a, 2.94 along b and 3.09 along c.", "The heat capacity is 2.49 MJ/(m³ K). In displacements as large as classical thermal motion's, the cubic forces are 27% of the harmonic ones. The strongest bonds set that figure, which says little of a loosely held atom. Over all the modes, most of which carry little heat, the phonons' widths are on average 80.3% of their frequencies, and would be 19.6% without four-phonon scattering. Four-phonon collisions make 78% of the scattering of those that carry the heat.", "Half of the heat is carried by phonons below 32 cm⁻¹, and nine tenths below 56, in a spectrum that reaches 2501 and whose widest gap runs from 1351 to 2306. Half is carried by free paths of over 0.85 nm, in modes that hold 0.31% of the heat capacity. Half is carried by phonons that are faster than 1.9 km/s, and half by those that live longer than 0.29 ps. These medians follow whichever modes still carry the heat, so more scattering can raise them.", "By frequency, 17% of the heat is carried below 20 cm⁻¹, and from there, in steps of 10 cm⁻¹, the shares are 21, 45, 5, 4, 2, 2 and 1%, with 4% above 90. By branch, counted from the lowest at each wavevector, the first 6 carry 28, 32, 22, 3, 1 and 1%, and the other 198 together 12%.", "These are the 8 modes with the largest shares of the heat on this mesh of 45 wavevectors, each with its number of equivalent wavevectors, its frequency, speed and lifetime, and their joint share: branch 1 at q = (0, 0, 1/3), ×2, 18 cm⁻¹, 1.9 km/s, 1.2 ps, 10.3%; branch 2 at q = (0, 1/3, 0), ×2, 31 cm⁻¹, 1.9 km/s, 0.61 ps, 8.3%; branch 2 at q = (1/5, 0, 0), ×2, 23 cm⁻¹, 1.9 km/s, 0.84 ps, 7.0%; branch 3 at q = (0, 0, 1/3), ×2, 33 cm⁻¹, 2.7 km/s, 0.41 ps, 6.8%; branch 3 at q = (1/5, 0, 0), ×2, 35 cm⁻¹, 2.9 km/s, 0.28 ps, 5.6%; branch 3 at q = (1/5, 0, −1/3), ×2, 32 cm⁻¹, 3.0 km/s, 0.29 ps, 5.3%; branch 2 at q = (0, 0, 1/3), ×2, 21 cm⁻¹, 2.0 km/s, 0.45 ps, 4.3%; branch 2 at q = (1/5, 0, −1/3), ×2, 21 cm⁻¹, 2.0 km/s, 0.50 ps, 4.1%. The modes nearest Γ also stand for the longer waves that the mesh misses, so their shares, and those of the lowest frequencies, depend on the mesh. The four-phonon rates are sampled at random, so the lifetime and share of a mode that is scattered mostly that way can be far off.", "It would be 3% higher without four-phonon scattering, the same with one isotope of each element, and the same by relaxation times. Tunnelling between modes gives 99% of it, or 3.0 W/(m K), which is left out of the shares of the heat above. In grains of 100 nm, whose walls scatter every phonon, it is 2.98 W/(m K), or 100% as much. That includes 3.0 W/(m K) of tunnelling, which was calculated again with the walls' scattering added to the modes' widths. Of the heat in those grains, tunnelling aside, half is carried below 32 cm⁻¹ and nine tenths below 57, and the lowest three branches carry 82%. With tunnelling, the conductivity within such a grain is 2.95 W/(m K) along a, 2.94 along b and 3.09 along c. Tunnelling isn't calculated again for the mean values without four-phonon scattering and with one isotope of each element, but is held at 3.0 W/(m K).", "By the fitted force constants, the lowest optical mode at Γ is 42 cm⁻¹, moving the atoms mostly along a, with 57% of its kinetic energy on Gd, 21% on K (19% on K2) and 16% on B; and the lowest mode of the waves that double the cell, at q = (0, 0, 1/2), is 27 cm⁻¹, moving the atoms mostly along a, with 44% of its kinetic energy on Gd, 31% on K (21% on K2 and 10% on K1) and 18% on B. Under 40 cm⁻¹ the fit can be off by tens of cm⁻¹, and can hide a weak instability. A mode can be low because its atoms are heavy, so these shares needn't show which atom is held most loosely.", "At 600 K its phonons are strongly damped. Heat then also shifts their frequencies, which is left out, and can change the value by a third or more. The widths and the four-phonon share may be too high, and the conductivity too low, since the crystal has stiff bonds, with phonons up to 2501 cm⁻¹, and where such bonds swing, as in a molecular ion, this method can overstate four-phonon scattering. Hydrogen's zero-point motion is large, and its effect on the force constants is left out. In our test, r²SCAN gave LiH 1.5 times its measured conductivity, and NaH 3 times a pressed pellet's.", "A separate calculation of its harmonic spectrum, by frozen waves, found no imaginary mode at its own wavevectors.", "The remaining notes are on the crystal's structure and ground state.", "The crystal's relaxation moved far from the starting structure.", "The magnetic order is undecided, since the lowest states are too close to rank with confidence. The spins lie 7.7 Å or more apart and hardly couple, so they would be paramagnetic at all but the lowest temperatures."]}, "run_times": {"this_property": ["Drawing of randomly displaced supercells: 14 s on 4 vCPUs (AMD EPYC).", "r²SCAN single point, 74 runs (spin-polarised): from 27 s (204 atoms, 4 k-points) to 2.6 min (340 atoms, 2×2×2 k-mesh) on 16 vCPUs (AMD EPYC), summing to 77 min.", "PBEsol single point, 2 runs (68 atoms, spin-polarised): 10 s (18 k-points) and 23 s (60 k-points) on 16 vCPUs (AMD EPYC).", "PBEsol relaxation (68 atoms, 18 k-points, spin-polarised, 7 steps): 26 s on 16 vCPUs (AMD EPYC).", "PBEsol single point with band energies, 2 runs (68 atoms, 60 k-points, spin-polarised): 25 s (bands at 10 k-points) and 52 s (bands at 47 k-points) on 16 vCPUs (AMD EPYC).", "PBEsol DFPT permittivity and Born charges with their ground state (68 atoms, 18 k-points, further k-points of its own for the field's response, spin-polarised): 64 s on 16 vCPUs (AMD EPYC).", "phono3py and FourPhonon, phonon Boltzmann transport with three-phonon scattering and randomly sampled four-phonon processes, after a fit of force constants to given forces (68 atoms, 45 three-phonon q-points): 24 min on 32 vCPUs (AMD EPYC).", "Together these used 34 vCPU-hours."]}}